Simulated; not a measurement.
{"formula": "MnPd5Al2", "space_group": "I4/mmm", "property": "Bader charges", "method": {"name": "r²SCAN, with Bader's analysis of the density", "program": "our DFT code", "known_error": "In our tests on over 100 crystals, our DFT code's and VASP's mean charges of an element differed by 0.01 e in the median, and by about 0.3 e at most, in perchlorates, where our DFT code's match a calculation with all the electrons."}, "notes": ["Sites are numbered by element in the order of the structure's list, and are given only where an element's atoms differ by 0.05 e or more.", "A Bader charge is not an oxidation state: in a salt it's usually smaller, and in an alloy it also counts how the atoms share the space.", "Our own script averages the atoms' charges, and gives any maximum of the density on a bond between two like atoms of a non-metal or metalloid to those atoms.", "Electrons between the atoms, as in an electride, count as an atom's unless the density has a maximum there.", "The remaining notes are on the crystal's structure and ground state.", "r²SCAN can give a metal moments that are too large, or that the real one lacks, and can choose the wrong order."], "values": {"mean_charges_e": {"Mn": 0.94, "Pd": -0.98, "Al": 1.99}, "charges_of_unlike_sites_e": {"Pd1": -0.37, "Pd2": -1.14}, "mean_basin_volumes_Å3": {"Mn": 11.7, "Pd": 18.7, "Al": 5.5}}, "structure": {"cell": {"a": 4.076, "c": 13.996}, "sites": [["Mn", "2a", 0, 0, 0], ["Pd", "2b", 0, 0, 0.5], ["Pd", "8g", 0, 0.5, 0.138], ["Al", "4e", 0, 0, 0.2517]], "relaxed_in": "r²SCAN", "starting_structure": "a calculated one from the Open Quantum Materials Database"}, "ground_state": {"method": "r²SCAN", "program": "our DFT code", "energy_above_hull_meV_per_atom": 37, "magnetic_order": "antiferromagnetic"}, "run_times": {"this_property": ["Our DFT code, r²SCAN single point with Bader charges (16 atoms, 392 k-points, spin-polarised): 26 s on 16 vCPUs (AMD EPYC)."]}}